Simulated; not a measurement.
{"formula": "LuB6O9(OH)3", "space_group": "R3c", "property": "electric field gradients and quadrupole couplings", "method": {"name": "r²SCAN", "program": "dft", "known_error": "In our tests on 74 crystals, 83 quadrupole couplings of various elements lay typically 10% from the measured ones, and within 25% four times in five, though small ones can be far off."}, "notes": ["The gradients are for atoms at rest. Vzz is the tensor's principal value of largest size. A coupling is the size of eQVzz/h, for the isotope's tabulated quadrupole moment Q (Stone, IAEA, INDC(NDS)-0833, 2021). A site's number counts its element's sites in the structure's order.", "Spin–orbit coupling is left out, which can move the gradients at and beside Lu. In our tests it moved some heavy elements' by next to nothing, and Bi's in Bi₂Se₃ by over half.", "Our tests had no ²H. Where water or a CH₃, NH₃ or NH₄ group turns, a measured coupling is an average, and can be far smaller.", "The remaining notes are on the crystal's structure and ground state.", "The gap in r²SCAN is typically 20 to 30% too narrow, by our tests."], "caution": "Some of these results are doubtful; see the notes after them.", "values": {"sites": {"Lu": {"Vzz_1e21_V_per_m2": -9.68, "asymmetry": 0.0, "isotope": "175Lu", "quadrupole_coupling_size_MHz": 817, "highest_NQR_line_MHz": 175}, "H": {"Vzz_1e21_V_per_m2": 3.63, "asymmetry": 0.13, "isotope": "2H", "quadrupole_coupling_size_MHz": 0.251, "highest_NQR_line_MHz": 0.196}, "B1": {"Vzz_1e21_V_per_m2": -0.43, "asymmetry": 0.11, "Vzz_axis": "at 40° to its shortest bond (to O)", "isotope": "11B", "quadrupole_coupling_size_MHz": 0.425, "highest_NQR_line_MHz": 0.213}, "B2": {"Vzz_1e21_V_per_m2": 2.46, "asymmetry": 0.17, "Vzz_axis": "at 89° to its shortest bond (to O)", "isotope": "11B", "quadrupole_coupling_size_MHz": 2.41, "highest_NQR_line_MHz": 1.21}, "O1": {"Vzz_1e21_V_per_m2": -11.9, "asymmetry": 0.95, "isotope": "17O", "quadrupole_coupling_size_MHz": 7.39, "highest_NQR_line_MHz": 1.97}, "O2": {"Vzz_1e21_V_per_m2": 8.14, "asymmetry": 0.39, "isotope": "17O", "quadrupole_coupling_size_MHz": 5.04, "highest_NQR_line_MHz": 1.47}, "O3": {"Vzz_1e21_V_per_m2": 9.17, "asymmetry": 0.54, "isotope": "17O", "quadrupole_coupling_size_MHz": 5.68, "highest_NQR_line_MHz": 1.62}, "O4": {"Vzz_1e21_V_per_m2": 8.83, "asymmetry": 0.17, "isotope": "17O", "quadrupole_coupling_size_MHz": 5.46, "highest_NQR_line_MHz": 1.63}}}, "structure": {"cell": {"a": 8.379, "c": 20.381}, "sites": [["Lu", "6a", 0, 0, 0.0004], ["H", "18b", 0.0983, 0.5413, 0.0531], ["B", "18b", 0.0074, 0.2967, 0.5826], ["B", "18b", 0.1006, 0.4207, 0.8], ["O", "18b", 0.0555, 0.2268, 0.9258], ["O", "18b", 0.0856, 0.2218, 0.0814], ["O", "18b", 0.0879, 0.3462, 0.1837], ["O", "18b", 0.1329, 0.3344, 0.3004]], "relaxed_in": "r²SCAN", "starting_structure": "a guess, made by putting other elements into another crystal's structure, and relaxing or resizing it with learned potentials"}, "ground_state": {"method": "r²SCAN", "program": "dft", "energy_above_hull_meV_per_atom": 0, "magnetic_order": "none"}, "notes_on_the_results": {"notes": ["By Löwdin's projections, B1's p orbital along the axis of Vzz holds 0.58 electrons, and the two across it 0.57 each on average; B2's p orbital along the axis of Vzz holds 0.51 electrons, and the two across it 0.61 each on average. These counts move charge from anions to cations, so they compare only between sites with like neighbours, and to about 0.03 electron. In our tests an imbalance of under 0.2 electron followed the gradient poorly.", "Where the asymmetry is near 1, Vzz's sign and axis say little."]}, "run_times": {"this_property": ["r²SCAN single point with electric field gradients (44 atoms, 98 k-points): 23 s on 16 vCPUs (Intel Xeon).", "r²SCAN single point (44 atoms, 98 k-points): 30 s on 16 vCPUs (Intel Xeon).", "Together these used 14 vCPU-minutes."]}}